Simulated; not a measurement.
{"formula": "C6H12CaMnO12", "space_group": "C2/c", "property": "electric field gradients and quadrupole couplings", "method": {"name": "r²SCAN+U+rVV10 (U = 1.7 eV on Mn)", "program": "dft", "known_error": "In our tests on 74 crystals, none a known magnet or with a U, 83 quadrupole couplings lay typically 10% from the measured ones, but small ones can be far off, and in four salts with nearly degenerate d orbitals Fe's Mössbauer splittings were mostly 1.6 to 3 times too large."}, "notes": ["The gradients are for atoms at rest. Vzz is the tensor's principal value of largest size. A coupling is the size of eQVzz/h, for the isotope's tabulated quadrupole moment Q (Stone, IAEA, INDC(NDS)-0833, 2021). A site's number counts its element's sites in the structure's order.", "The gradients are those of the magnetic state, whose order, uneven filling of the orbitals or slight distortion can give a site a gradient or an asymmetry that the structure's symmetry forbids. Where it makes a site's atoms differ, the largest is given. An NQR line leaves out the hyperfine field of that order, which would split it.", "Our tests had no ²H. Where water or a CH₃, NH₃ or NH₄ group turns, a measured coupling is an average, and can be far smaller.", "The remaining notes are on the crystal's structure and ground state.", "In our tests on oxides of divalent Mn or Ni, the gap in r²SCAN with a U was mostly too narrow, by up to 1.8 eV.", "r²SCAN+U+rVV10 can choose the wrong magnetic order, or give one to a crystal that really has none."], "caution": "Some of these results are doubtful; see the notes after them.", "values": {"sites": {"Ca": {"Vzz_1e21_V_per_m2": -1.55, "asymmetry": 0.6, "isotope": "43Ca", "quadrupole_coupling_size_MHz": 1.53, "highest_NQR_line_MHz": 0.316}, "Mn": {"Vzz_1e21_V_per_m2": -2.91, "asymmetry": 0.84, "Vzz_axis": "at 33° to its shortest bond (to O)", "isotope": "55Mn", "quadrupole_coupling_size_MHz": 23.2, "highest_NQR_line_MHz": 6.29}, "H1": {"Vzz_1e21_V_per_m2": 3.42, "asymmetry": 0.12, "isotope": "2H", "quadrupole_coupling_size_MHz": 0.236, "highest_NQR_line_MHz": 0.184}, "H2": {"Vzz_1e21_V_per_m2": 3.52, "asymmetry": 0.12, "isotope": "2H", "quadrupole_coupling_size_MHz": 0.244, "highest_NQR_line_MHz": 0.19}, "H3": {"Vzz_1e21_V_per_m2": 2.72, "asymmetry": 0.05, "isotope": "2H", "quadrupole_coupling_size_MHz": 0.188, "highest_NQR_line_MHz": 0.143}, "H4": {"Vzz_1e21_V_per_m2": 3.45, "asymmetry": 0.14, "isotope": "2H", "quadrupole_coupling_size_MHz": 0.238, "highest_NQR_line_MHz": 0.187}, "H5": {"Vzz_1e21_V_per_m2": 3.99, "asymmetry": 0.11, "isotope": "2H", "quadrupole_coupling_size_MHz": 0.276, "highest_NQR_line_MHz": 0.215}, "H6": {"Vzz_1e21_V_per_m2": 2.64, "asymmetry": 0.01, "isotope": "2H", "quadrupole_coupling_size_MHz": 0.183, "highest_NQR_line_MHz": 0.138}, "C1": {"Vzz_1e21_V_per_m2": 3.93, "asymmetry": 0.32}, "C2": {"Vzz_1e21_V_per_m2": 3.97, "asymmetry": 0.36}, "C3": {"Vzz_1e21_V_per_m2": -1.07, "asymmetry": 0.74}, "O1": {"Vzz_1e21_V_per_m2": -12.7, "asymmetry": 0.44, "isotope": "17O", "quadrupole_coupling_size_MHz": 7.87, "highest_NQR_line_MHz": 2.28}, "O2": {"Vzz_1e21_V_per_m2": -14.0, "asymmetry": 0.84, "isotope": "17O", "quadrupole_coupling_size_MHz": 8.67, "highest_NQR_line_MHz": 2.36}, "O3": {"Vzz_1e21_V_per_m2": -13.9, "asymmetry": 0.7, "isotope": "17O", "quadrupole_coupling_size_MHz": 8.6, "highest_NQR_line_MHz": 2.39}, "O4": {"Vzz_1e21_V_per_m2": -13.2, "asymmetry": 0.52, "isotope": "17O", "quadrupole_coupling_size_MHz": 8.17, "highest_NQR_line_MHz": 2.34}, "O5": {"Vzz_1e21_V_per_m2": -11.1, "asymmetry": 0.87, "isotope": "17O", "quadrupole_coupling_size_MHz": 6.86, "highest_NQR_line_MHz": 1.85}, "O6": {"Vzz_1e21_V_per_m2": -11.5, "asymmetry": 0.81, "isotope": "17O", "quadrupole_coupling_size_MHz": 7.14, "highest_NQR_line_MHz": 1.95}}}, "structure": {"cell": {"a": 13.504, "b": 7.529, "c": 13.165, "beta": 119.27}, "sites": [["Ca", "4e", 0, 0.117, 0.25], ["Mn", "4c", 0.25, 0.25, 0], ["H", "8f", 0.0344, 0.1983, 0.9738], ["H", "8f", 0.0952, 0.3055, 0.0904], ["H", "8f", 0.119, 0.3872, 0.6246], ["H", "8f", 0.1482, 0.3231, 0.445], ["H", "8f", 0.1647, 0.1406, 0.5087], ["H", "8f", 0.2542, 0.3399, 0.7442], ["C", "8f", 0.1248, 0.175, 0.7348], ["C", "8f", 0.1559, 0.4912, 0.2869], ["C", "8f", 0.1639, 0.3553, 0.717], ["O", "8f", 0.0702, 0.0771, 0.6478], ["O", "8f", 0.1088, 0.2155, 0.4478], ["O", "8f", 0.0992, 0.2763, 0.0201], ["O", "8f", 0.1089, 0.3516, 0.2323], ["O", "8f", 0.1484, 0.1224, 0.8361], ["O", "8f", 0.1993, 0.4943, 0.8965]], "relaxed_in": "r²SCAN+U+rVV10 (U = 1.7 eV on Mn)", "starting_structure": "a measured one from the Crystallography Open Database"}, "ground_state": {"method": "r²SCAN+U+rVV10", "program": "dft", "energy_above_hull_meV_per_atom": 71, "magnetic_order": "ferromagnetic", "kind_of_order_is_decided_in_this_method": false}, "notes_on_the_results": {"notes": ["By Löwdin's projections, Mn's d orbitals hold 5.19 electrons, and dxy + dx²−y² − (dxz + dyz)/2 − dz² is −0.02, with z along the axis of Vzz. These counts move charge from anions to cations, so they compare only between sites with like neighbours, and to about 0.03 electron. A positive imbalance makes Vzz more positive, but uneven p orbitals, which aren't counted, often outweigh it.", "Where the asymmetry is near 1, Vzz's sign and axis say little.", "The remaining notes are on the crystal's structure and ground state.", "The magnetic order is undecided, since the lowest states are too close to rank with confidence.", "The gap depends on the order: in r²SCAN+U+rVV10 and on the same k-points, another state, with opposed spins and no net moment, has a gap that is 0.05 eV wider."]}, "run_times": {"this_property": ["r²SCAN+U+rVV10 single point with electric field gradients (64 atoms, 75 k-points, spin-polarised): 78 s on 16 vCPUs (AMD EPYC).", "r²SCAN+U+rVV10 single point (64 atoms, 75 k-points, spin-polarised): 1.7 min on 16 vCPUs (AMD EPYC).", "Together these used 49 vCPU-minutes."]}}